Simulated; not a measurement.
{"material": "amorphous SiO₂/largely crystalline HfO₂ with an oxide layer of 50% Dy and 50% Ga", "family": "dipole layers between amorphous silica and largely crystalline hafnia", "design": {"dopant": "Ga", "codopant": "Dy", "share": 50}, "added_cations_1e14_per_cm2": {"Dy": 3.63, "Ga": 3.63}, "method": "Learned potentials made this structure. NEP89 quenched the two films, and PET-MAD relaxed them, and then, with every mass set to 25 u, melted the middle of the stack at 5000 K, held it at 3200 K for 4.5 ps, cooled it to 1400 K in 9 ps and then to 100 K, and relaxed it. r²SCAN in our DFT code at 500 eV (PAW, Γ point, dipole correction) then relaxed it for up to 12 steps, towards 0.12 eV/Å. Atoms tagged 0 stayed where the potentials put them, and those tagged 2 moved as one body. The undoped stacks' and crystalline oxides' values were calculated beforehand in our DFT code, with the same PAW files. A threshold shift is the vacuum step of a blank, which is the same stack with a layer of HfO₂, less this stack's. The learned potential is poor for open 4f shells, so it melted Y in place of Dy, and only the DFT relaxation tells the two apart. There Dy is trivalent, with its 4f electrons held in the core, so their levels are left out of the gap.", "check_against_measurements": "This method missed its check: for six elements, differences between mean shifts were 0.32 V off, where 0.25 was allowed and predicting no change gives 0.44. That supports a large change's direction, and not its size. The other quantities are unchecked. Measured with Dy alone, in other stacks: about −0.25 V from a 1 nm cap, of which an unknown share reached the interface (Van Elshocht et al., Journal of Vacuum Science and Technology B 27, 209, 2009). No measured shift was compared for Ga.", "limits": "There is no silicon channel, gate metal or fixed charge, and the layer was put at the interface by hand. The potentials have no explicit long-range electrostatics. PET-MAD's energies favour large dipoles more than r²SCAN's do, so it probably exaggerates differences between layers. The slab's free faces can set its gap. The melt's height is fixed by an assumed volume for each oxide, which the added thickness mostly repeats.", "note": "This is one small glass. Its step scatters from glass to glass by 0.6 to 1.2 V, depending on the layer, so only the mean of many is a prediction. A state's shares are as our DFT code divides it among the atoms, and another division would give other shares.", "caution": "Some of these results are doubtful; see the notes after them.", "zero_of_the_shifts": "The blank only adds HfO₂ to HfO₂, which should shift nothing, yet its vacuum step lies 0.26 ± 0.05 V from that of the stack with no layer, for an unknown cause. So the zero of these shifts is unsure by about that much, and those from the blank were mostly more negative than the measured ones. This layer's mean shift is negative from the blank and positive from the stack with no layer, so the calculation doesn't show which way it moves a threshold.", "threshold_shift_of_all_cells_V": {"mean": -0.204, "standard_error": 0.069, "cells": 127, "mean_from_the_stack_with_no_layer": 0.061}, "r2SCAN": {"vacuum_step_hafnia_less_silica_eV": -1.492, "slab_gap_eV": 4.121, "highest_filled_state_shares": {"Si": 0.0, "O": 0.95, "Hf": 0.04, "Ga": 0.0, "Dy": 0.01}, "lowest_empty_state_shares": {"Si": 0.04, "O": 0.56, "Hf": 0.12, "Ga": 0.25, "Dy": 0.02}, "threshold_shift_V": -0.909, "largest_force_left_eV_per_angstrom": 0.095, "dopants": {"Dy": {"effective_coordination_number": 5.57, "oxygen_bond_angstrom": 2.285, "share_of_its_oxygens_on_Si": 0.27, "share_of_its_oxygens_on_Hf": 0.77}, "Ga": {"effective_coordination_number": 3.94, "oxygen_bond_angstrom": 1.86, "share_of_its_oxygens_on_Si": 0.62, "share_of_its_oxygens_on_Hf": 0.31}}, "Si_O_Si_bridges": 41, "oxygens_on_one_Si": 14, "O_O_bonds": 0}, "structure_from_the_learned_potentials": {"cell_angstrom": [10.5, 10.5, 29.0], "elements": "Si O O O O O Si Si Si O O Si O O O O Si O Si O O Si Si O O O Si O O Si O O Si Si O Si O Si O O Si Si Si O O O O O Si O O O O O O O O O Si O O O Si O Si O Si O O O Si O Hf Hf Hf O O O O O O O O O O O O Hf Hf Hf O O Hf Hf Hf O Hf Hf O Hf Hf O O O O O Hf O O O Hf Hf O Hf O O O Hf O Hf O O O O O O O O Hf O O O O O O Hf Hf Hf O Hf O O O O Ga O O Dy O O O O O O Dy Ga Ga Dy O O O Dy O Ga", "tags": "11100010111010010101100000010100011110001100100101010010101101101001010122221122211221111112112221212121112211112111221221111222221221212221112211111111111111111111", "positions_angstrom": [[8.099, 4.975, 11.445], [8.91, 5.267, 9.942], [3.963, 0.236, 9.252], [1.648, 9.165, 5.64], [3.771, 7.743, 5.262], [7.476, 1.032, 5.903], [1.795, 2.707, 13.199], [8.667, 5.42, 8.317], [6.422, 9.478, 14.566], [0.396, 9.318, 12.283], [1.443, 5.809, 11.407], [5.131, 8.196, 6.049], [10.21, 7.994, 10.189], [7.151, 5.95, 8.197], [3.136, 3.356, 7.206], [7.963, 9.674, 14.896], [9.757, 3.975, 6.294], [6.524, 5.369, 11.458], [4.71, 3.02, 7.178], [2.074, 3.218, 11.717], [2.018, 4.323, 9.362], [0.182, 9.459, 6.256], [2.316, 7.725, 5.959], [6.136, 0.165, 7.926], [9.752, 8.157, 5.919], [8.655, 4.036, 7.483], [6.038, 0.501, 6.366], [1.902, 9.582, 10.223], [9.465, 2.635, 5.489], [2.384, 4.611, 10.92], [4.958, 1.707, 6.24], [1.26, 6.576, 5.54], [10.224, 6.617, 6.104], [3.48, 9.531, 10.245], [4.641, 6.695, 12.939], [5.103, 5.294, 12.275], [8.477, 9.776, 17.749], [5.891, 5.716, 7.208], [1.317, 1.88, 8.507], [0.708, 3.971, 7.011], [5.36, 1.074, 9.116], [4.499, 7.298, 14.454], [0.189, 0.71, 8.666], [9.818, 6.382, 7.676], [5.25, 4.268, 13.541], [0.458, 9.828, 7.832], [9.933, 0.17, 5.541], [3.96, 4.894, 11.181], [9.016, 1.282, 6.257], [0.34, 3.209, 13.758], [6.062, 6.858, 6.034], [10.221, 0.259, 10.14], [9.345, 1.273, 7.877], [4.539, 5.926, 8.099], [3.797, 7.958, 9.872], [2.402, 7.455, 7.569], [9.031, 5.976, 12.304], [9.585, 5.311, 5.366], [0.38, 9.358, 10.678], [2.403, 1.183, 16.279], [4.741, 8.423, 7.62], [4.098, 9.949, 11.699], [0.362, 0.037, 13.331], [5.104, 2.772, 8.722], [5.448, 0.326, 12.044], [5.697, 9.625, 5.543], [1.774, 3.389, 8.076], [9.618, 7.48, 16.164], [5.662, 4.224, 6.608], [5.967, 7.934, 14.816], [3.788, 7.325, 8.376], [6.341, 9.831, 12.947], [4.338, 4.57, 23.298], [7.838, 9.823, 23.316], [6.088, 1.906, 22.201], [7.838, 0.791, 21.923], [2.606, 7.765, 19.966], [7.868, 2.81, 14.532], [6.09, 8.528, 23.685], [4.339, 3.317, 21.713], [7.842, 8.572, 21.73], [9.939, 0.995, 16.454], [9.556, 9.902, 19.972], [6.086, 5.718, 23.73], [6.085, 0.472, 23.737], [3.908, 10.128, 18.367], [4.58, 4.786, 17.823], [4.536, 8.701, 19.598], [6.1, 6.086, 18.465], [9.521, 9.447, 15.96], [6.26, 9.85, 19.351], [4.338, 0.79, 21.916], [9.406, 6.041, 17.494], [0.799, 3.668, 19.712], [4.338, 9.825, 23.313], [0.838, 0.791, 21.916], [0.838, 4.572, 23.303], [7.772, 3.468, 19.544], [4.34, 8.57, 21.729], [2.517, 1.027, 18.242], [7.837, 4.57, 23.301], [9.554, 4.29, 16.353], [2.588, 0.474, 23.734], [2.815, 3.091, 14.394], [4.203, 2.244, 18.0], [2.196, 4.414, 16.681], [2.59, 7.16, 22.21], [9.585, 3.278, 23.676], [9.63, 4.659, 19.241], [7.887, 2.125, 17.896], [4.348, 3.502, 19.555], [0.654, 8.46, 19.622], [9.591, 8.531, 23.686], [7.944, 8.705, 19.541], [6.091, 2.2, 19.957], [9.548, 0.892, 13.079], [7.839, 6.046, 21.918], [9.587, 1.909, 22.205], [5.76, 2.965, 15.904], [9.59, 7.162, 22.211], [2.59, 5.719, 23.731], [0.783, 2.341, 18.225], [9.485, 2.205, 20.083], [9.523, 7.371, 20.142], [2.618, 2.118, 20.083], [2.589, 3.279, 23.668], [0.834, 3.318, 21.719], [9.589, 0.474, 23.738], [2.588, 1.908, 22.199], [7.838, 3.319, 21.716], [3.408, 8.454, 14.598], [9.588, 5.719, 23.731], [0.84, 6.043, 21.917], [0.673, 6.933, 18.198], [0.839, 8.569, 21.729], [9.674, 0.84, 18.467], [0.838, 9.825, 23.312], [6.089, 7.161, 22.209], [6.087, 3.276, 23.67], [3.998, 4.123, 15.837], [2.522, 4.7, 19.572], [7.793, 7.17, 18.134], [4.34, 6.044, 21.912], [2.588, 8.531, 23.683], [7.869, 3.368, 16.376], [5.03, 1.5, 13.099], [6.103, 4.716, 19.924], [2.717, 6.207, 17.934], [6.031, 0.921, 10.62], [1.732, 1.035, 13.159], [7.438, 4.691, 17.686], [6.14, 7.398, 20.117], [0.647, 9.841, 14.748], [1.01, 10.106, 18.44], [5.895, 0.84, 17.743], [10.313, 6.484, 11.137], [9.153, 2.64, 13.193], [0.754, 2.845, 16.02], [8.284, 3.425, 11.822], [4.58, 7.409, 18.08], [5.482, 10.463, 15.506], [3.274, 0.043, 14.695], [4.153, 6.051, 15.47], [6.061, 2.7, 14.065]]}, "structure_after_r2SCAN": {"cell_angstrom": [10.5, 10.5, 29.0], "elements": "Si O O O O O Si Si Si O O Si O O O O Si O Si O O Si Si O O O Si O O Si O O Si Si O Si O Si O O Si Si Si O O O O O Si O O O O O O O O O Si O O O Si O Si O Si O O O Si O Hf Hf Hf O O O O O O O O O O O O Hf Hf Hf O O Hf Hf Hf O Hf Hf O Hf Hf O O O O O Hf O O O Hf Hf O Hf O O O Hf O Hf O O O O O O O O Hf O O O O O O Hf Hf Hf O Hf O O O O Ga O O Dy O O O O O O Dy Ga Ga Dy O O O Dy O Ga", "tags": "11100010111010010101100000010100011110001100100101010010101101101001010122221122211221111112112221212121112211112111221221111222221221212221112211111111111111111111", "positions_angstrom": [[8.054, 4.998, 11.407], [8.908, 5.283, 9.937], [3.937, 0.24, 9.202], [1.648, 9.165, 5.64], [3.771, 7.743, 5.262], [7.476, 1.032, 5.903], [1.733, 2.786, 13.107], [8.667, 5.42, 8.317], [6.347, 9.583, 14.541], [0.442, 9.349, 12.271], [1.405, 5.854, 11.388], [5.131, 8.196, 6.049], [10.127, 8.014, 10.224], [7.151, 5.95, 8.197], [3.136, 3.356, 7.206], [7.898, 9.79, 14.806], [9.757, 3.975, 6.294], [6.492, 5.429, 11.39], [4.71, 3.02, 7.178], [2.069, 3.272, 11.634], [1.996, 4.378, 9.32], [0.182, 9.459, 6.256], [2.316, 7.725, 5.959], [6.136, 0.165, 7.926], [9.752, 8.157, 5.919], [8.655, 4.036, 7.483], [6.038, 0.501, 6.366], [1.863, 9.544, 10.138], [9.465, 2.635, 5.489], [2.36, 4.682, 10.873], [4.958, 1.707, 6.24], [1.26, 6.576, 5.54], [10.224, 6.617, 6.104], [3.441, 9.543, 10.201], [4.656, 6.82, 12.865], [5.072, 5.402, 12.21], [8.384, 9.963, 17.63], [5.891, 5.716, 7.208], [1.317, 1.88, 8.507], [0.708, 3.971, 7.011], [5.339, 1.075, 9.096], [4.439, 7.431, 14.368], [0.189, 0.71, 8.666], [9.818, 6.382, 7.676], [5.188, 4.37, 13.472], [0.458, 9.828, 7.832], [9.933, 0.17, 5.541], [3.923, 5.006, 11.124], [9.016, 1.282, 6.257], [0.255, 3.274, 13.618], [6.062, 6.858, 6.034], [10.216, 0.272, 10.14], [9.345, 1.273, 7.877], [4.539, 5.926, 8.099], [3.805, 7.969, 9.868], [2.402, 7.455, 7.569], [8.974, 5.964, 12.317], [9.585, 5.311, 5.366], [0.358, 9.362, 10.668], [2.3, 1.363, 16.169], [4.741, 8.423, 7.62], [4.009, 10.013, 11.656], [0.35, 0.101, 13.272], [5.104, 2.772, 8.722], [5.354, 0.379, 12.01], [5.697, 9.625, 5.543], [1.774, 3.389, 8.076], [9.547, 7.654, 16.023], [5.662, 4.224, 6.608], [5.9, 8.039, 14.82], [3.788, 7.325, 8.376], [6.237, 9.894, 12.92], [4.2, 4.811, 23.163], [7.701, 10.064, 23.181], [5.95, 2.147, 22.066], [7.7, 1.032, 21.788], [2.48, 7.994, 19.832], [7.778, 2.869, 14.44], [5.952, 8.77, 23.55], [4.202, 3.558, 21.578], [7.704, 8.813, 21.595], [9.825, 1.198, 16.333], [9.433, 10.127, 19.853], [5.948, 5.959, 23.595], [5.947, 0.713, 23.602], [3.795, 10.367, 18.28], [4.475, 4.992, 17.695], [4.408, 8.902, 19.461], [5.982, 6.303, 18.325], [9.451, 9.623, 15.877], [6.141, 10.054, 19.23], [4.2, 1.031, 21.781], [9.276, 6.237, 17.346], [0.686, 3.892, 19.577], [4.2, 10.066, 23.178], [0.7, 1.032, 21.781], [0.7, 4.813, 23.168], [7.657, 3.694, 19.416], [4.203, 8.811, 21.594], [2.389, 1.239, 18.122], [7.699, 4.811, 23.166], [9.438, 4.464, 16.214], [2.45, 0.716, 23.599], [2.733, 3.209, 14.3], [4.058, 2.483, 17.858], [2.089, 4.564, 16.566], [2.452, 7.401, 22.075], [9.447, 3.519, 23.541], [9.507, 4.871, 19.105], [7.784, 2.328, 17.79], [4.22, 3.732, 19.423], [0.532, 8.657, 19.481], [9.453, 8.772, 23.551], [7.824, 8.918, 19.41], [5.955, 2.418, 19.798], [9.508, 0.909, 13.002], [7.701, 6.287, 21.783], [9.45, 2.15, 22.07], [5.672, 3.094, 15.819], [9.452, 7.402, 22.076], [2.452, 5.96, 23.596], [0.658, 2.546, 18.104], [9.358, 2.434, 19.957], [9.394, 7.594, 20.012], [2.484, 2.357, 19.951], [2.452, 3.52, 23.533], [0.696, 3.559, 21.584], [9.452, 0.715, 23.602], [2.45, 2.148, 22.064], [7.7, 3.56, 21.581], [3.381, 8.623, 14.456], [9.45, 5.96, 23.596], [0.702, 6.284, 21.782], [0.55, 7.11, 18.082], [0.701, 8.81, 21.594], [9.558, 1.054, 18.352], [0.7, 10.066, 23.177], [5.951, 7.402, 22.074], [5.949, 3.518, 23.535], [3.897, 4.256, 15.756], [2.399, 4.934, 19.414], [7.684, 7.366, 18.004], [4.202, 6.284, 21.777], [2.45, 8.772, 23.548], [7.767, 3.528, 16.253], [4.922, 1.569, 13.05], [5.987, 4.94, 19.793], [2.593, 6.405, 17.745], [5.987, 0.94, 10.603], [1.693, 1.121, 13.069], [7.318, 4.889, 17.535], [6.012, 7.611, 19.978], [0.628, 9.978, 14.72], [0.892, 10.303, 18.306], [5.769, 1.073, 17.681], [10.264, 6.514, 11.18], [9.066, 2.645, 13.113], [0.64, 3.021, 15.889], [8.199, 3.435, 11.743], [4.455, 7.619, 17.939], [5.424, 10.6, 15.458], [3.238, 0.214, 14.617], [4.008, 6.193, 15.36], [5.965, 2.786, 13.992]]}, "notes_on_the_results": {"known_limit": "Where our DFT code holds a lanthanide's 4f shell in the core, it uses pslibrary's PAW files with an added f projector. That projector was set by agreement with VASP, so a repeat in VASP isn't wholly independent. "}, "run_times": ["melt and quench of 2 cells with the learned potential PET-MAD, 64 runs (164 atoms): 2,379 to 7,115 s each on 4 vCPUs (AMD EPYC, Intel Xeon).", "r²SCAN relaxation in our DFT code, 128 runs (164 atoms): 133 to 1,207 s each on 16 vCPUs (AMD EPYC, Intel Xeon).", "HSE06 single point in our DFT code, 4 runs (164 atoms): 446 to 975 s each on 16 vCPUs (AMD EPYC, Intel Xeon)."]}